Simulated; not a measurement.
{"formula": "La2RhZn7", "space_group": "P-4m2", "property": "electric field gradients and quadrupole couplings", "method": {"name": "r²SCAN", "program": "dft", "known_error": "In our tests on 74 crystals, 83 quadrupole couplings of various elements lay typically 10% from the measured ones, and within 25% four times in five, though small ones can be far off."}, "notes": ["The gradients are for atoms at rest. Vzz is the tensor's principal value of largest size. A coupling is the size of eQVzz/h, for the isotope's tabulated quadrupole moment Q (Stone, IAEA, INDC(NDS)-0833, 2021). A site's number counts its element's sites in the structure's order.", "At Rh, Zn2, Zn3, Zn4 and Zn5, a coarser mesh of k-points may change the gradient by up to a quarter, or by 0.04 × 10²¹ V/m² where it is small."], "caution": "Some of these results are doubtful; see the notes after them.", "values": {"sites": {"La": {"Vzz_1e21_V_per_m2": -2.9, "asymmetry": 0.62, "Vzz_axis": "at right angles to c", "isotope": "139La", "quadrupole_coupling_size_MHz": 14.4, "highest_NQR_line_MHz": 2.96}, "Rh": {"Vzz_1e21_V_per_m2": 3.67, "asymmetry": 0.0}, "Zn1": {"Vzz_1e21_V_per_m2": null}, "Zn2": {"Vzz_1e21_V_per_m2": -1.09, "asymmetry": 0.0, "isotope": "67Zn", "quadrupole_coupling_size_MHz": 3.21, "highest_NQR_line_MHz": 0.963}, "Zn3": {"Vzz_1e21_V_per_m2": -1.74, "asymmetry": 0.0, "isotope": "67Zn", "quadrupole_coupling_size_MHz": 5.13, "highest_NQR_line_MHz": 1.54}, "Zn4": {"Vzz_1e21_V_per_m2": 0.35, "asymmetry": 0.55, "isotope": "67Zn", "quadrupole_coupling_size_MHz": 1.02, "highest_NQR_line_MHz": 0.29}, "Zn5": {"Vzz_1e21_V_per_m2": 1.06, "asymmetry": 0.29, "isotope": "67Zn", "quadrupole_coupling_size_MHz": 3.13, "highest_NQR_line_MHz": 0.924}}}, "structure": {"cell": {"a": 4.35, "c": 10.087}, "sites": [["La", "2g", 0, 0.5, 0.2407], ["Rh", "1a", 0, 0, 0], ["Zn", "1b", 0.5, 0.5, 0], ["Zn", "1c", 0.5, 0.5, 0.5], ["Zn", "1d", 0, 0, 0.5], ["Zn", "2g", 0, 0.5, 0.6275], ["Zn", "2g", 0, 0.5, 0.8741]], "relaxed_in": "r²SCAN", "starting_structure": "a calculated one from the Alexandria database"}, "ground_state": {"method": "r²SCAN", "program": "dft", "energy_above_hull_meV_per_atom": 64, "magnetic_order": "none"}, "notes_on_the_results": {"notes": ["In 10²¹ V/m², Vzz comes out as −0.29 (asymmetry 0.00) at Zn1. That isn't given as a value, since it changes much with the k-points."]}, "run_times": {"this_property": ["r²SCAN single point with electric field gradients (10 atoms, 2,048 k-points): 31 s on 16 vCPUs (AMD EPYC).", "r²SCAN single point with electric field gradients (10 atoms, 968 k-points): 67 s on 4 vCPUs (AMD EPYC).", "Together these used 13 vCPU-minutes."]}}